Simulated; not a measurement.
{"formula": "BaMg2In4Al", "space_group": "R-3m", "property": "optical response and colour of a metal", "method": {"name": "r²SCAN", "program": "dft", "known_error": "In our tests on 21 metals, its reflectance near 633 nm missed the measured one by 4 percentage points in the median, but by 19 to 28 in copper, TiN and AuAl₂, and in an earlier test by 38 in VN."}, "notes": ["The spectrum is that of independent particles, without local fields or spin–orbit coupling. The free electrons' damping isn't calculated, but taken as 0.1 eV. The transitions between bands are smeared by 0.1 eV, and their lifetimes, which would smooth peaks and dips, are left out.", "A reflectance is a flat surface's at normal incidence, and the colour is that of its mirror reflection in daylight. They and ε are means over polarisations. The film is free-standing and has that mean ε, and the sunlight is AM1.5G. The sphere is far smaller than the wavelength, and a value for a range is a mean over photon energy. The dip is the lowest clear local minimum from 390 to 750 nm, and its place is only rough.", "The lowest plasmon is taken as the first energy at which ε₁ rises through zero with an ε₂ under 2, or under 5 if that zero is sharp. The strongest peak of energy loss can lie far higher. Over 8 eV ε₁ often grazes zero, so the plasmon can be many eV wide, and another zero could have counted. Its energy hasn't been tested against measurement."], "values": {"unscreened_plasma_energy_of_free_electrons_eV": 5.37, "least_unscreened_plasma_energy_over_polarisations_eV": 2.56, "polarisation_of_plasmon_and_onset": "across c", "lowest_plasmon_eV": 10.7, "interband_onset_eV": null, "reflectance_percent": {"450 nm": 72, "550 nm": 76, "633 nm": 77, "650 nm": 77}, "permittivity_at_633_nm": {"ε1": -18, "ε2": 25}, "dip_in_reflectance": {"wavelength_nm": 430, "reflectance_percent": 70}, "interband_ε2": {"0.5 eV": 109, "0.75 eV": 88, "1 eV": 39, "1.25 eV": 32, "1.5 eV": 31, "2 eV": 23, "3 eV": 12, "5 eV": 1.7}, "plasmonic_quality_−ε1/ε2_at_633_nm": 0.72, "colour_CIELAB": {"L*": 90, "a*": -1, "b*": 3, "C*": 3}, "sunlight_absorbed_by_an_opaque_piece_percent": 25, "daylight_through_a_10_nm_film_percent": 18, "width_of_hyperbolic_range_eV": 0.0, "absorption_of_a_small_sphere_in_water_um2_per_um3": {"400 to 700 nm": 9.8, "700 to 1350 nm": 2.3}, "mean_interband_ε2_from_800_to_2500_nm": 57}, "structure": {"cell": {"a": 5.041, "c": 29.694}, "sites": [["Ba", "3a", 0, 0, 0], ["Mg", "6c", 0, 0, 0.2344], ["In", "6c", 0, 0, 0.1306], ["In", "6c", 0, 0, 0.4051], ["Al", "3b", 0, 0, 0.5]], "relaxed_in": "r²SCAN", "starting_structure": "a calculated one from the Alexandria database"}, "ground_state": {"method": "r²SCAN", "program": "dft", "energy_above_hull_meV_per_atom": 131, "magnetic_order": "none"}, "notes_on_the_results": {"notes": ["The free electrons' plasma energy is 5.37 eV (6.3 across c and 2.6 along c). The plasmon is given for light polarised across c, where the crystal conducts best. With the transitions between bands, the lowest plasmon lies at 10.70 eV, where that polarisation's ε₁ rises through zero and ε₂, with the free electrons' part, is 0.18.", "For light polarised across c, the ε₂ of the transitions between bands is already over 1 at 0.3 eV, the lowest energy that is looked at, so no onset is given. A clear window, in which it stays under 1 just above the plasmon, is looked for only where the plasmon lies under 5 eV.", "At 633 nm, by axis, ε is −28 + 17i across c and 1.9 + 42i along c. Depending on the polarisation, it reflects 84% across c and 64% along c, a contrast of 19 points by the unrounded values.", "The absorption of a small sphere of it in water has no strong, clear peak between 0.5 and 5 eV, but rises to 188 μm² per μm³ by 5 eV. The sphere's plasmon needs ε₁ near −3.5 and a small ε₂.", "From 0.35 eV to 2.07 eV, ε₁ is negative for one polarisation and positive for another. But to count as hyperbolic it has to be larger in size than ε₂ in both, and no such range is 0.05 eV wide. Within that stretch it comes nearest at 1.16 eV, where ε is −51 + 39i across c and 23 + 24i along c."]}, "run_times": {"this_property": ["r²SCAN single point with independent-particle optics (8 atoms, 338 k-points, 169-point k-mesh for the optics, 109 bands, k·p interpolation between the k-points): 68 s on 4 vCPUs (Intel Xeon)."]}}